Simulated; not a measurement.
{"formula": "Ga3O3N", "space_group": "Pm", "property": "spin–orbit splittings at the band edges", "method": {"name": "r²SCAN with spin–orbit coupling", "program": "dft", "known_error": "In our tests on 11 semiconductors with no atom heavier than tellurium, r²SCAN's split-off energies were typically 5% under the measured ones (in Carrier and Wei, arXiv:cond-mat/0403409), while its gaps are usually too narrow, and its spin splittings have had only one test against measurement (Sakano et al., arXiv:1205.3005)."}, "notes": ["The bands, and so the gap, were made self-consistent with spin–orbit coupling, with no atom moved.", "Coordinates of k are in the reciprocal axes of the conventional cell.", "The remaining notes are on the crystal's structure and ground state.", "The gap in r²SCAN is typically 20 to 30% too narrow, by our tests."], "caution": "The crystal's structure or ground state is in some doubt; see the notes after the results.", "values": {"r²SCAN_gap_without_the_coupling_eV": 1.6, "r²SCAN_gap_with_the_coupling_eV": 1.6, "valence_top_at": "zone-boundary point k = (0, 0, 0.5)", "conduction_bottom_at": "Γ", "valence_spin_splitting_meV": 0, "valence_spin_splitting_coefficient_α_eV_Å": "under 0.05", "conduction_spin_splitting_meV": 0, "conduction_spin_splitting_coefficient_α_eV_Å": "under 0.05"}, "structure": {"cell": {"a": 7.997, "b": 6.341, "c": 8.132, "beta": 119.36}, "sites": [["Ga", "1a", 0, 0, 0], ["Ga", "1a", 0.0713, 0, 0.6312], ["Ga", "1a", 0.4236, 0, 0.0553], ["Ga", "1b", 0.0693, 0.5, 0.6363], ["Ga", "1b", 0.4314, 0.5, 0.0562], ["Ga", "1b", 0.9988, 0.5, 0.9994], ["Ga", "2c", 0.2279, 0.2494, 0.3845], ["Ga", "2c", 0.5892, 0.2565, 0.814], ["Ga", "2c", 0.6665, 0.2565, 0.4621], ["O", "1a", 0.1624, 0, 0.8898], ["O", "1a", 0.5358, 0, 0.899], ["O", "1a", 0.8032, 0, 0.5138], ["O", "1b", 0.1658, 0.5, 0.8978], ["O", "2c", 0.158, 0.2482, 0.5826], ["O", "2c", 0.4946, 0.2449, 0.1962], ["O", "2c", 0.4975, 0.236, 0.5561], ["O", "2c", 0.8562, 0.2468, 0.8989], ["N", "1a", 0.1446, 0, 0.2557], ["N", "1b", 0.1533, 0.5, 0.2566], ["N", "1b", 0.5368, 0.5, 0.9005], ["N", "1b", 0.8054, 0.5, 0.5147]], "relaxed_in": "r²SCAN", "starting_structure": "a calculated one from the Alexandria database"}, "ground_state": {"method": "r²SCAN", "program": "dft", "energy_above_hull_meV_per_atom": 71, "magnetic_order": "none"}, "notes_on_the_results": {"notes": ["Without the coupling, neither edge is a threefold level that lies clear of the other bands, so no split-off energy is given.", "Spins at the valence edge: the band's two branches lie within 1 meV of each other. Near the zone-boundary point k = (0, 0, 0.5) they have no splitting that is linear in k, or one with a coefficient under 0.05 eV Å. The fit gives about 0.006, which is too small to be resolved here.", "Spins at the conduction edge: the band's two branches lie within 1 meV of each other. Near Γ they have no splitting that is linear in k, or one with a coefficient under 0.05 eV Å. The fit gives about 0.005, which is too small to be resolved here.", "The remaining notes are on the crystal's structure and ground state.", "Another structure of this formula, one from the Materials Project in space group R-3m, lies 22 meV per atom below the crystal."]}, "run_times": {"this_property": ["r²SCAN+SOC single point with band energies (28 atoms, 36 k-points, with a search for the band edges over many further k-points): 74 s on 16 vCPUs (AMD EPYC)."]}}